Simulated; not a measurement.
{"formula": "K2CuTe2", "space_group": "C2/m", "property": "electric field gradients and quadrupole couplings", "method": {"name": "r²SCAN+rVV10", "program": "dft", "known_error": "In our tests on 74 crystals, 83 quadrupole couplings of various elements lay typically 10% from the measured ones, and within 25% four times in five, though small ones can be far off."}, "notes": ["The gradients are for atoms at rest. Vzz is the tensor's principal value of largest size. A coupling is the size of eQVzz/h, for the isotope's tabulated quadrupole moment Q (Stone, IAEA, INDC(NDS)-0833, 2021). A site's number counts its element's sites in the structure's order.", "Spin–orbit coupling is left out, which can move the gradients at and beside Te. In our tests it moved some heavy elements' by next to nothing, and Bi's in Bi₂Se₃ by over half."], "values": {"sites": {"K1": {"Vzz_1e21_V_per_m2": -1.46, "asymmetry": 0.76, "isotope": "39K", "quadrupole_coupling_size_MHz": 2.13, "highest_NQR_line_MHz": 1.16}, "K2": {"Vzz_1e21_V_per_m2": -0.7, "asymmetry": 0.4, "isotope": "39K", "quadrupole_coupling_size_MHz": 1.02, "highest_NQR_line_MHz": 0.523}, "Cu": {"Vzz_1e21_V_per_m2": 3.05, "asymmetry": 0.13, "Vzz_axis": "at 90° to its shortest bond (to Te)", "isotope": "63Cu", "quadrupole_coupling_size_MHz": 16.2, "highest_NQR_line_MHz": 8.14}, "Te1": {"Vzz_1e21_V_per_m2": -26.4, "asymmetry": 0.07}, "Te2": {"Vzz_1e21_V_per_m2": -24.1, "asymmetry": 0.31}}}, "structure": {"cell": {"a": 12.937, "b": 4.24, "c": 12.72, "beta": 109.59}, "sites": [["K", "4i", 0.0783, 0, 0.4037], ["K", "4i", 0.3313, 0, 0.8701], ["Cu", "4i", 0.4007, 0, 0.1959], ["Te", "4i", 0.0618, 0, 0.8879], ["Te", "4i", 0.3317, 0, 0.3534]], "relaxed_in": "r²SCAN+rVV10", "starting_structure": "a calculated one from the Alexandria database"}, "ground_state": {"method": "r²SCAN+rVV10", "program": "dft", "energy_above_hull_meV_per_atom": 45, "magnetic_order": "none"}, "notes_on_the_results": {"notes": ["By Löwdin's projections, Cu's d orbitals hold 9.76 electrons, and dxy + dx²−y² − (dxz + dyz)/2 − dz² is −0.16, with z along the axis of Vzz. These counts move charge from anions to cations, so they compare only between sites with like neighbours, and to about 0.03 electron. A positive imbalance makes Vzz more positive, but uneven p orbitals, which aren't counted, often outweigh it.", "At K1, K2, Te1 and Te2, a coarser mesh of k-points may change the gradient by up to a quarter, or by 0.04 × 10²¹ V/m² where it is small."]}, "run_times": {"this_property": ["r²SCAN+rVV10 single point with electric field gradients, 2 runs (10 atoms): 14 s (576 k-points) and 32 s (1,458 k-points) on 16 vCPUs (AMD EPYC).", "r²SCAN+rVV10 single point (10 atoms, 288 k-points): 13 s on 16 vCPUs (AMD EPYC).", "Together these used 16 vCPU-minutes."]}}